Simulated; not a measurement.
{"formula": "Na2ZnSi2O6", "space_group": "Fdd2", "property": "piezoelectric response", "method": {"name": "r²SCAN, from the Berry phases and stresses of strained cells, the Born charges and the vibrations at Γ, at 0 K", "program": "dft", "known_error": "In our tests of r²SCAN on three crystals like wurtzite, d₃₃ was 2 to 20% from the measured one, and a soft crystal's coefficients, or those whose electrons' and atoms' parts largely cancel, can be much further off."}, "notes": ["The coefficients are the independent ones of one domain, in Voigt's notation, with x along a and y in the plane of a and b. e is for a held strain, and d for a free crystal. Both change sign in the inverted crystal.", "The remaining notes are on the crystal's structure and ground state.", "The gap in r²SCAN is typically 20 to 30% too narrow, by our tests."], "structure": {"cell": {"a": 7.11, "b": 21.394, "c": 7.393}, "sites": [["Na", "16b", 0.0178, 0.1726, 0], ["Zn", "8a", 0, 0, 0.0242], ["Si", "16b", 0.0357, 0.1668, 0.548], ["O", "16b", 0.0275, 0.2677, 0.1326], ["O", "16b", 0.0473, 0.4216, 0.6524], ["O", "16b", 0.0963, 0.1184, 0.7143]], "relaxed_in": "r²SCAN", "starting_structure": "a measured one from the Crystallography Open Database"}, "values": {"largest_longitudinal_e_C_per_m2": 0.76, "largest_longitudinal_d_pC_per_N": 8.4, "largest_shear_d_pC_per_N": 18.9, "size_of_hydrostatic_d_pC_per_N": 5.2, "largest_longitudinal_g_mV_m_per_N": 147, "largest_thickness_coupling_k2_percent": 9.1, "largest_shear_thickness_coupling_k2_percent": 10.1, "largest_clamped_film_e31f_C_per_m2": 0.78, "largest_harvesting_figure_GPa": 9.7, "e_C_per_m2": {"e15": -0.29, "e24": 0.43, "e31": -0.3, "e32": 0.96, "e33": 0.28}, "d_pC_per_N": {"d15": -5.3, "d24": 9.6, "d31": -8.1, "d32": 10.8, "d33": 2.5}, "elastic_constants_GPa": {"C11": 109, "C12": 42.5, "C13": 49.4, "C22": 110, "C23": 46.5, "C33": 72.7, "C44": 45.0, "C55": 54.8, "C66": 44.4}}, "ground_state": {"method": "r²SCAN", "program": "dft", "energy_above_hull_meV_per_atom": 0, "magnetic_order": "none"}, "notes_on_the_results": {"notes": ["The longitudinal e is largest in size along (x, y, z) = (0.00, 0.78, 0.63), at +0.76 C/m². Of that, −0.28 comes from the electrons with the atoms held, and +1.04 from the atoms' shifts.", "A plate's most nearly longitudinal thickness vibration has a coupling k² of up to 9.1%, with the plate's normal along (x, y, z) = (0.00, 0.77, 0.64). Along it, the static permittivity with the cell held is 5.8, and the stiffness against stretching is 117 GPa. A shear thickness vibration's k² is up to 10.1%, with the normal along (x, y, z) = (0.53, 0.53, 0.66). Its motion is along (x, y, z) = (−0.67, 0.74, −0.04), with an e of 0.49 C/m² in size and a stiffness at zero field of 40.7 GPa. The static permittivity along that normal is 6.0.", "In a film that its substrate holds in the plane, the transverse coefficient e₃₁,f, which is the charge on its faces for a stretch in the plane, is up to 0.78 C/m² in size, with the film's normal along c. With that normal, e₃₁,f is +0.78 C/m² for a stretch along (x, y, z) = (0.00, 1.00, 0.00), against −0.49 for one across that. Of the +0.78, −0.23 comes from the electrons with the atoms held, and +1.01 from the atoms' shifts. The harvesting figure e₃₁,f²/ε is up to 9.7 GPa, with the normal along c, where the film's relative permittivity is 7.2.", "In size, the largest longitudinal d is 8.4 pC/N, along (x, y, z) = (0.00, 0.79, 0.62). The largest voltage coefficient g of a plate with electrodes on its faces, which is d over the free crystal's permittivity, both along its normal, is 147 mV m/N, along (x, y, z) = (0.00, 0.84, 0.54). The largest shear coefficient of any cut is 18.9 pC/N in size, with the field along c, and the shear in the plane normal to the field. The hydrostatic coefficient, which is the polarisation that an equal pressure on all sides gives, is 5.2 pC/N in size. For a field along the polar axis, in whichever sense gives the larger result, the least of the three principal strain coefficients is −8.1 pC/N."]}, "run_times": {"this_property": ["r²SCAN DFPT Γ-point phonons, permittivity and Born charges with their ground state (22 atoms, 48 k-points, further k-points of its own for the field's response): 3.9 min on 4 vCPUs (Intel Xeon 6975P-C).", "r²SCAN single point with Berry-phase polarisation (22 atoms, 5×5×5 k-mesh): 27 s on 4 vCPUs (AMD EPYC).", "r²SCAN single point with Berry-phase polarisation, 6 runs (22 atoms, 5×5×5 k-mesh): 10 to 18 s each on 16 vCPUs, summing to 81 s.", "Together these used 39 vCPU-minutes."]}}